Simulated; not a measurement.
{"material": "MoRh", "structure_type": "space group Pmma", "space_group": "Pmma (51)", "method": "Plane-wave PAW DFT, on a perfect, fully ordered crystal. r²SCAN, PBEsol and RPBE each relaxed it at 0 K within its space group, and searched its primitive cell for a lower electronic or magnetic state. Each keeps its own lattice. The main method is r²SCAN, whose lattice and moments any further method takes, with no such search. Spin–orbit coupling is left out unless it's named. Each film or square line is a flawless single crystal at 295 K, with the bulk's bands, and with walls that are assumed to scatter every electron diffusely. Grain boundaries, liners, surface states and confinement are left out, so the narrowest widths only show that model's limit. It's solved in the relaxation-time approximation, in which each state takes the transport time of the nearest patch of the Fermi surface in the bulk's full Boltzmann solution for scattering by phonons. A mean is over 192 evenly spread orientations, as for long grains in series.", "lab_check": "This model passed its lab check on elemental metals' films. With diffuse faces the main method differed from 16 measured rises in resistivity of thin single-crystal films, of 6 elemental metals and nearly all from one laboratory, by 39% on average (12 too low), where our limit for passing is 50%, and gave about half of the one magnet's. It differed from 12 less certain values by a factor of 1.5 on average. An earlier study of this model missed a stricter limit on more films. Lines are unchecked. No compound has a firm check.", "conventional_cell_by_method": {"r²SCAN": {"a_A": 4.4046, "b_A": 2.7348, "c_A": 4.809}, "PBEsol": {"a_A": 4.3838, "b_A": 2.7219, "c_A": 4.7772}, "RPBE": {"a_A": 4.4507, "b_A": 2.7666, "c_A": 4.8601}}, "primitive_cell_in_r²SCAN": {"vectors_A": [[4.4046, 0.0, 0.0], [0.0, 2.7348, 0.0], [0.0, 0.0, 4.809]], "fractional_sites": [["Mo", 0.25, 0.0, 0.1709], ["Mo", 0.75, 0.0, 0.8291], ["Rh", 0.25, 0.5, 0.6738], ["Rh", 0.75, 0.5, 0.3262]]}, "doubts": ["Some of these results are doubtful; see the notes after them."], "largest_difference_from_a_fuller_solution_on_the_Cartesian_axes_at_5_to_20_nm_percent": {"PBEsol": 0.6, "RPBE": 0.7}, "widths_nm": [2, 3, 4, 5, 7, 10, 15, 20, 30, 50], "mean_resistivity_uohm_cm": {"PBEsol": {"bulk": 10.7, "film": [26.6, 21.7, 19.1, 17.4, 15.5, 14.0, 12.9, 12.3, 11.7, 11.3], "line": [44.0, 33.0, 27.5, 24.1, 20.2, 17.3, 15.0, 13.8, 12.7, 11.9]}, "RPBE": {"bulk": 13.3, "film": [30.1, 24.9, 22.1, 20.4, 18.3, 16.8, 15.6, 15.0, 14.4, 13.9], "line": [48.1, 36.6, 30.8, 27.3, 23.2, 20.1, 17.7, 16.6, 15.4, 14.5]}}, "least_and_most_of_the_orientations_tried_in_PBEsol_uohm_cm": {"film": {"5 nm": [13.1, 20.1], "10 nm": [11.4, 15.6], "20 nm": [10.5, 13.3]}, "line": {"5 nm": [16.4, 26.2], "10 nm": [13.3, 18.5], "20 nm": [11.4, 14.7]}}, "by_top_face_in_PBEsol_uohm_cm": {"(001), with the current along [010]": {"film": {"5 nm": 13.1, "10 nm": 11.5, "20 nm": 10.6}, "line": {"5 nm": 16.4, "10 nm": 13.3, "20 nm": 11.4}}, "(001), with the current at right angles to [010]": {"film": {"5 nm": 16.3, "10 nm": 14.0, "20 nm": 12.7}, "line": {"5 nm": 21.4, "10 nm": 16.5, "20 nm": 13.9}}, "(100), with the current along [010]": {"film": {"5 nm": 13.1, "10 nm": 11.4, "20 nm": 10.5}, "line": {"5 nm": 16.4, "10 nm": 13.3, "20 nm": 11.4}}, "(100), with the current at right angles to [010]": {"film": {"5 nm": 17.3, "10 nm": 14.2, "20 nm": 12.6}, "line": {"5 nm": 25.4, "10 nm": 17.9, "20 nm": 14.3}}, "(010), with the current along [100]": {"film": {"5 nm": 16.3, "10 nm": 13.9, "20 nm": 12.6}, "line": {"5 nm": 21.3, "10 nm": 16.5, "20 nm": 13.9}}, "(010), with the current at right angles to [100]": {"film": {"5 nm": 18.1, "10 nm": 14.6, "20 nm": 12.8}, "line": {"5 nm": 25.4, "10 nm": 17.9, "20 nm": 14.3}}, "(110), with the current along [001]": {"film": {"5 nm": 18.5, "10 nm": 14.7, "20 nm": 12.8}, "line": {"5 nm": 25.5, "10 nm": 18.0, "20 nm": 14.4}}, "(110), with the current at right angles to [001]": {"film": {"5 nm": 18.6, "10 nm": 14.6, "20 nm": 12.6}, "line": {"5 nm": 23.5, "10 nm": 17.1, "20 nm": 13.9}}, "(101), with the current along [010]": {"film": {"5 nm": 13.7, "10 nm": 11.7, "20 nm": 10.6}, "line": {"5 nm": 16.6, "10 nm": 13.4, "20 nm": 11.5}}, "(101), with the current at right angles to [010]": {"film": {"5 nm": 20.1, "10 nm": 15.6, "20 nm": 13.3}, "line": {"5 nm": 26.0, "10 nm": 18.4, "20 nm": 14.7}}, "(011), with the current along [100]": {"film": {"5 nm": 16.7, "10 nm": 14.1, "20 nm": 12.7}, "line": {"5 nm": 21.5, "10 nm": 16.6, "20 nm": 14.0}}, "(011), with the current at right angles to [100]": {"film": {"5 nm": 17.9, "10 nm": 14.4, "20 nm": 12.5}, "line": {"5 nm": 23.4, "10 nm": 17.1, "20 nm": 13.8}}, "(111), with the current along [1-10]": {"film": {"5 nm": 18.2, "10 nm": 14.5, "20 nm": 12.6}, "line": {"5 nm": 23.8, "10 nm": 17.3, "20 nm": 14.0}}, "(111), with the current at right angles to [1-10]": {"film": {"5 nm": 17.8, "10 nm": 14.4, "20 nm": 12.6}, "line": {"5 nm": 24.5, "10 nm": 17.6, "20 nm": 14.1}}}, "no_result": {"r²SCAN": "Its harmonic phonons have imaginary modes, of up to 0.8i meV, beside which the resistivity has no converged value. With any such modes left out, the bulk's mean came to 12.9 µΩ cm at 295 K, which may be far off.", "r²SCAN with spin–orbit coupling": "Its harmonic phonons have imaginary modes, of up to 0.41i meV, beside which the resistivity has no converged value. With any such modes left out, the bulk's mean came to 13.3 µΩ cm at 295 K, which may be far off."}, "mean_resistivity_of_a_10_nm_line": {"range_across_methods_as_percent_of_their_mean": 15.0, "over_copper's_in_the_same_functional": {"PBEsol": 2.15, "RPBE": 2.32}}, "mean_resistivity_of_a_5_nm_line": {"range_across_methods_as_percent_of_their_mean": 12.0, "over_copper's_in_the_same_functional": {"PBEsol": 1.68, "RPBE": 1.77}}, "notes_on_the_results": {"doubts": ["In r²SCAN and r²SCAN with spin–orbit coupling the program warned that its phonons hadn't converged with their meshes.", "Its lattice has imaginary harmonic phonons at 295 K in r²SCAN and r²SCAN with spin–orbit coupling, of up to 0.8i meV. Whether the real crystal keeps this structure wasn't calculated."]}, "run_times": ["r²SCAN relaxation of the crystal, with a search for lower electronic states, in the DFT code (4 atoms): 49 s on 32 vCPUs (AMD EPYC).", "PBEsol relaxation of the crystal, with a search for lower electronic states, in the DFT code (4 atoms): 76 s on 32 vCPUs (Intel Xeon).", "RPBE relaxation of the crystal, with a search for lower electronic states, in the DFT code (4 atoms): 36 s on 32 vCPUs (AMD EPYC).", "r²SCAN phonons and phonon-limited resistivity, in the DFT code (4 atoms): 966 s on 32 vCPUs (AMD EPYC 9755).", "PBEsol phonons and phonon-limited resistivity, in the DFT code (4 atoms): 734 s on 32 vCPUs (AMD EPYC 9755).", "RPBE phonons and phonon-limited resistivity, in the DFT code (4 atoms): 853 s on 32 vCPUs (AMD EPYC 9755).", "r²SCAN with spin–orbit coupling phonons and phonon-limited resistivity, in the DFT code (4 atoms): 8,620 s on 32 vCPUs (Intel Xeon)."]}